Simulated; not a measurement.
{"formula": "Mg", "space_group": "P6_3/mmc", "property": "the optical frequencies, with the atoms that move in each", "method": {"name": "lattice dynamics at Γ, starting from the crystal as relaxed in AM05", "program": "VASP 6.6.1", "run_in": "AM05", "as_run": ["VASP calculated the vibrations at Γ from displacements in AM05, for the relaxed crystal."], "in_general": "The harmonic frequencies at the zone centre of the primitive cell are calculated in the ground state's own method and magnetic order, for a metal or an insulator. They leave out the longitudinal shift, anharmonicity and the rest of the zone, so they can't show that a crystal is stable. Against 15 or more crystals' measurements, r²SCAN's and HSE06's highest frequency was typically 2 or 3% off, more if soft. Our DFT code gives the force constants, or VASP the forces on displaced atoms, from which our own scripts take them. The scripts impose the crystal's symmetry and the acoustic sum rule, and find the modes."}, "notes": ["VASP calculated the vibrations at Γ from displacements in AM05, for the relaxed crystal."], "values": {"lowest_optical_vibration_at_Γ_in_cm⁻¹": 127, "highest_vibration_at_Γ_without_the_longitudinal_shift_in_cm⁻¹": 256}, "structure": {"cell": {"a": 3.169, "c": 5.196}, "sites": [["Mg", "2c", "1/3", "2/3", 0.25]], "relaxed_in": "AM05", "starting_structure": "a measured one from the Crystallography Open Database"}, "notes_on_the_results": {"notes": ["Optical vibrations at Γ in cm⁻¹: 127 (×2), 256.", "The root mean square of all the frequencies at Γ, with the three acoustic ones as zero, is 128 cm⁻¹."]}, "run_times": {"this_calculation": ["VASP, AM05 forces in one displaced cell for Γ phonons, 2 runs (2 atoms, 5,733 k-points): 42 s to 1.8 min each on 16 vCPUs."]}}